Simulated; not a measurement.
{"material": "amorphous SiO₂/largely crystalline HfO₂ with an oxide layer of 50% B and 50% Mg", "family": "dipole layers between amorphous silica and largely crystalline hafnia", "design": {"dopant": "Mg", "codopant": "B", "share": 50}, "added_cations_1e14_per_cm2": {"B": 3.63, "Mg": 3.63}, "method": "Learned potentials made this structure. NEP89 quenched the two films, and PET-MAD relaxed them, and then, with every mass set to 25 u, melted the middle of the stack at 5000 K, held it at 3200 K for 4.5 ps, cooled it to 1400 K in 9 ps and then to 100 K, and relaxed it. r²SCAN at 500 eV (PAW, Γ point, dipole correction) then relaxed it for up to 12 steps, towards 0.12 eV/Å. Atoms tagged 0 stayed where the potentials put them, and those tagged 2 moved as one body. The undoped stacks' and crystalline oxides' values were calculated beforehand in the DFT code, with the same PAW files. A threshold shift is the vacuum step of a blank, which is the same stack with a layer of HfO₂, less this stack's.", "check_against_measurements": "This method missed its check: for six elements, differences between mean shifts were 0.32 V off, where 0.25 was allowed and predicting no change gives 0.44. That supports a large change's direction, and not its size. The other quantities are unchecked.", "limits": "There is no silicon channel, gate metal or fixed charge, and the layer was put at the interface by hand. The potentials have no explicit long-range electrostatics. PET-MAD's energies favour large dipoles more than r²SCAN's do, so it probably exaggerates differences between layers. The slab's free faces can set its gap. The melt's height is fixed by an assumed volume for each oxide, which the added thickness mostly repeats.", "note": "This is one small glass. Its step scatters from glass to glass by 0.6 to 1.2 V, depending on the layer, so only the mean of many is a prediction. A state's shares are as the DFT code divides it among the atoms, and another division would give other shares.", "zero_of_the_shifts": "The blank only adds HfO₂ to HfO₂, which should shift nothing, yet its vacuum step lies 0.26 ± 0.05 V from that of the stack with no layer, for an unknown cause. So the zero of these shifts is unsure by about that much, and those from the blank were mostly more negative than the measured ones. This layer's mean shift is negative from the blank and positive from the stack with no layer, so the calculation doesn't show which way it moves a threshold.", "threshold_shift_of_all_cells_V": {"mean": -0.23, "standard_error": 0.079, "cells": 127, "mean_from_the_stack_with_no_layer": 0.039}, "r2SCAN": {"vacuum_step_hafnia_less_silica_eV": -2.415, "slab_gap_eV": 3.713, "highest_filled_state_shares": {"O": 0.94, "Si": 0.03, "Hf": 0.0, "Mg": 0.02, "B": 0.01}, "lowest_empty_state_shares": {"O": 0.4, "Si": 0.0, "Hf": 0.6, "Mg": 0.0, "B": 0.0}, "threshold_shift_V": 0.954, "largest_force_left_eV_per_angstrom": 0.338, "dopants": {"B": {"effective_coordination_number": 2.98, "oxygen_bond_angstrom": 1.366, "share_of_its_oxygens_on_Si": 0.33, "share_of_its_oxygens_on_Hf": 0.58}, "Mg": {"effective_coordination_number": 4.03, "oxygen_bond_angstrom": 1.978, "share_of_its_oxygens_on_Si": 0.25, "share_of_its_oxygens_on_Hf": 0.75}}, "Si_O_Si_bridges": 40, "oxygens_on_one_Si": 16, "O_O_bonds": 0}, "structure_from_the_learned_potentials": {"cell_angstrom": [10.5, 10.5, 28.0], "elements": "O Si O O O O O O O O O O O Si Si Si O O Si Si O O O O Si Si O Si Si O Si O Si O O O O Si O Si Si O O O Si O O O O O Si O O O O O O O Si O Si O Si O O Si Si Si Si O O O Hf O O Hf Hf O O O O O O O O O O O O Hf O O O Hf O Hf O O O O O O Hf O Hf O O Hf Hf Hf O O Hf O O O Hf Hf O O O O Hf O Hf Hf O Hf O Hf O Hf O O Hf Hf O O O Hf O O O Hf O Mg O O O O Mg O B B O Mg O B Mg O B O", "tags": "011001110001000011001101111100011001001110000010100101100001111000110011111211222221112122211112112122211122112122221122112121221122211222111212111111111111111111", "positions_angstrom": [[9.02, 7.674, 5.929], [5.269, 9.53, 15.537], [2.954, 7.443, 10.596], [6.569, 7.898, 8.538], [5.704, 0.952, 7.58], [3.041, 0.274, 13.95], [3.963, 8.53, 15.502], [2.698, 1.897, 9.284], [7.184, 9.766, 5.991], [5.627, 4.313, 5.362], [6.888, 3.154, 7.247], [1.36, 3.377, 10.891], [9.786, 10.264, 5.888], [10.114, 6.482, 6.267], [3.222, 9.884, 6.209], [6.782, 3.162, 5.619], [8.414, 7.249, 13.531], [0.232, 3.751, 19.339], [4.653, 4.762, 6.628], [9.652, 3.538, 5.903], [5.573, 5.862, 10.172], [0.864, 6.047, 10.521], [3.261, 10.345, 7.761], [5.84, 2.412, 9.638], [5.119, 4.773, 11.263], [2.214, 6.341, 9.651], [2.031, 9.91, 10.132], [8.035, 6.288, 14.702], [9.175, 4.836, 8.525], [6.327, 1.685, 5.128], [5.993, 0.391, 6.056], [4.043, 9.522, 11.85], [2.629, 8.879, 11.325], [0.166, 2.249, 5.762], [3.303, 5.57, 6.204], [10.338, 4.641, 12.5], [5.41, 5.811, 7.594], [2.508, 6.942, 6.621], [1.712, 8.688, 12.673], [6.053, 2.219, 11.245], [7.847, 8.689, 9.26], [2.224, 7.022, 8.213], [3.272, 8.268, 6.128], [9.987, 6.098, 7.859], [8.67, 9.215, 6.419], [1.891, 0.118, 5.587], [8.643, 7.714, 10.215], [4.352, 3.371, 7.465], [4.881, 1.443, 12.092], [10.084, 5.055, 5.456], [0.534, 0.724, 6.291], [9.591, 4.258, 9.966], [1.067, 7.062, 5.909], [1.801, 9.623, 16.919], [6.298, 3.758, 11.773], [8.748, 9.251, 8.041], [8.274, 3.358, 5.047], [9.363, 3.619, 7.486], [5.638, 2.512, 8.053], [4.001, 3.639, 10.879], [4.312, 0.195, 12.953], [4.411, 5.596, 12.453], [0.296, 4.587, 10.948], [4.597, 10.316, 5.488], [0.81, 0.624, 7.92], [6.348, 6.304, 8.794], [2.696, 3.359, 9.98], [3.643, 4.915, 13.714], [2.168, 0.381, 8.81], [7.698, 5.417, 8.789], [5.518, 10.271, 14.041], [2.667, 4.814, 9.204], [1.913, 9.262, 14.715], [7.948, 4.661, 14.378], [3.592, 6.167, 18.821], [2.006, 0.886, 22.52], [2.043, 4.867, 18.79], [1.17, 7.457, 15.632], [3.755, 7.285, 22.952], [3.755, 10.092, 22.893], [7.254, 10.094, 22.9], [7.257, 2.035, 22.951], [3.756, 4.843, 22.898], [2.07, 4.713, 13.38], [5.169, 10.418, 16.866], [6.801, 8.944, 15.598], [8.996, 4.889, 20.944], [7.259, 0.973, 18.741], [9.005, 7.61, 21.136], [9.005, 0.888, 22.523], [5.504, 10.137, 20.939], [7.186, 3.933, 19.286], [5.482, 7.333, 17.697], [5.509, 10.439, 18.815], [0.19, 6.11, 18.191], [2.006, 6.137, 22.525], [6.987, 2.857, 15.973], [9.001, 9.127, 17.324], [8.995, 10.138, 20.938], [8.234, 9.771, 12.24], [7.254, 4.845, 22.906], [5.505, 4.889, 20.943], [5.507, 0.888, 22.524], [2.221, 2.901, 17.872], [5.674, 5.484, 18.884], [2.237, 5.307, 16.814], [3.756, 2.033, 22.95], [0.256, 3.474, 21.424], [2.0, 10.198, 18.798], [8.802, 3.013, 15.312], [2.003, 4.885, 20.942], [3.674, 1.232, 18.804], [3.758, 8.723, 21.422], [2.006, 2.358, 21.133], [5.506, 7.61, 21.139], [2.003, 10.134, 20.937], [3.827, 6.71, 16.711], [8.97, 4.783, 18.838], [0.254, 10.092, 22.89], [0.257, 7.285, 22.95], [10.404, 1.707, 15.907], [0.15, 0.877, 18.715], [0.256, 8.722, 21.42], [3.758, 9.197, 19.281], [7.256, 3.478, 21.427], [8.894, 10.396, 18.88], [7.257, 7.286, 22.953], [3.756, 3.474, 21.424], [9.492, 3.928, 17.027], [5.915, 4.365, 15.363], [0.258, 2.034, 22.949], [9.004, 6.139, 22.528], [5.508, 2.36, 21.138], [7.622, 6.27, 18.547], [7.429, 7.815, 17.231], [5.507, 6.138, 22.528], [9.006, 2.362, 21.136], [0.255, 4.843, 22.896], [0.432, 8.895, 19.296], [0.377, 5.735, 16.187], [3.954, 5.936, 14.912], [2.006, 7.608, 21.135], [7.104, 8.952, 19.132], [7.255, 8.727, 21.424], [3.824, 3.606, 19.312], [0.291, 8.348, 17.377], [7.318, 10.037, 10.043], [5.075, 4.808, 17.111], [8.701, 1.05, 14.558], [6.605, 6.358, 15.488], [7.612, 9.969, 14.05], [0.106, 10.095, 14.707], [9.962, 0.714, 15.068], [7.669, 0.029, 11.266], [0.169, 4.283, 14.751], [0.349, 2.44, 17.67], [7.386, 1.356, 11.557], [3.294, 2.517, 18.61], [9.067, 8.037, 11.975], [8.988, 6.652, 16.03], [0.729, 4.526, 13.523], [4.493, 3.617, 14.186]]}, "structure_after_r2SCAN": {"cell_angstrom": [10.5, 10.5, 28.0], "elements": "O Si O O O O O O O O O O O Si Si Si O O Si Si O O O O Si Si O Si Si O Si O Si O O O O Si O Si Si O O O Si O O O O O Si O O O O O O O Si O Si O Si O O Si Si Si Si O O O Hf O O Hf Hf O O O O O O O O O O O O Hf O O O Hf O Hf O O O O O O Hf O Hf O O Hf Hf Hf O O Hf O O O Hf Hf O O O O Hf O Hf Hf O Hf O Hf O Hf O O Hf Hf O O O Hf O O O Hf O Mg O O O O Mg O B B O Mg O B Mg O B O", "tags": "011001110001000011001101111100011001001110000010100101100001111000110011111211222221112122211112112122211122112122221122112121221122211222111212111111111111111111", "positions_angstrom": [[9.02, 7.674, 5.929], [5.481, 9.781, 15.455], [2.914, 7.468, 10.623], [6.569, 7.898, 8.538], [5.704, 0.952, 7.58], [3.147, 0.505, 13.834], [4.136, 8.836, 15.438], [2.712, 1.897, 9.29], [7.184, 9.766, 5.991], [5.627, 4.313, 5.362], [6.888, 3.154, 7.247], [1.341, 3.359, 10.882], [9.786, 10.264, 5.888], [10.114, 6.482, 6.267], [3.222, 9.884, 6.209], [6.782, 3.162, 5.619], [8.628, 7.454, 13.515], [0.466, 4.44, 19.237], [4.653, 4.762, 6.628], [9.652, 3.538, 5.903], [5.562, 5.886, 10.163], [0.852, 6.038, 10.546], [3.261, 10.345, 7.761], [5.886, 2.494, 9.62], [5.106, 4.812, 11.259], [2.194, 6.351, 9.659], [2.037, 9.93, 10.134], [7.863, 6.642, 14.606], [9.175, 4.836, 8.525], [6.327, 1.685, 5.128], [5.993, 0.391, 6.056], [4.09, 9.546, 11.848], [2.658, 8.931, 11.318], [0.166, 2.249, 5.762], [3.303, 5.57, 6.204], [10.29, 4.622, 12.507], [5.41, 5.811, 7.594], [2.508, 6.942, 6.621], [1.713, 8.851, 12.658], [6.124, 2.292, 11.203], [7.842, 8.7, 9.261], [2.224, 7.022, 8.213], [3.272, 8.268, 6.128], [9.987, 6.098, 7.859], [8.67, 9.215, 6.419], [1.891, 0.118, 5.587], [8.648, 7.75, 10.23], [4.352, 3.371, 7.465], [4.924, 1.5, 11.955], [10.084, 5.055, 5.456], [0.534, 0.724, 6.291], [9.578, 4.248, 9.965], [1.067, 7.062, 5.909], [1.988, 10.029, 16.843], [6.302, 3.818, 11.785], [8.748, 9.251, 8.041], [8.274, 3.358, 5.047], [9.363, 3.619, 7.486], [5.638, 2.512, 8.053], [3.985, 3.683, 10.887], [4.402, 0.29, 12.859], [4.43, 5.67, 12.441], [0.277, 4.567, 10.953], [4.597, 10.316, 5.488], [0.81, 0.624, 7.92], [6.348, 6.304, 8.794], [2.687, 3.364, 9.983], [3.57, 5.049, 13.668], [2.168, 0.381, 8.81], [7.698, 5.417, 8.789], [5.653, 10.482, 13.942], [2.64, 4.822, 9.211], [1.924, 9.624, 14.616], [7.95, 4.975, 14.396], [3.864, 6.7, 18.692], [2.216, 1.56, 22.433], [2.277, 5.454, 18.705], [0.837, 8.038, 15.46], [3.965, 7.958, 22.865], [3.965, 10.765, 22.806], [7.464, 10.767, 22.813], [7.466, 2.709, 22.864], [3.965, 5.516, 22.811], [2.047, 4.767, 13.211], [5.469, 10.708, 16.782], [7.021, 9.197, 15.481], [9.205, 5.563, 20.857], [7.496, 1.578, 18.618], [9.214, 8.284, 21.049], [9.214, 1.562, 22.436], [5.714, 10.811, 20.852], [7.362, 4.511, 19.2], [5.756, 7.75, 17.485], [5.725, 11.078, 18.704], [0.004, 6.852, 18.037], [2.215, 6.81, 22.438], [7.033, 3.168, 15.981], [9.22, 9.746, 17.254], [9.204, 10.811, 20.851], [8.445, 9.934, 12.17], [7.463, 5.518, 22.819], [5.714, 5.562, 20.856], [5.716, 1.561, 22.437], [2.443, 3.573, 17.677], [5.888, 6.013, 18.774], [2.158, 6.173, 16.861], [3.965, 2.706, 22.863], [0.466, 4.147, 21.337], [2.214, 10.755, 18.669], [8.835, 3.418, 15.346], [2.213, 5.558, 20.855], [3.881, 1.844, 18.556], [3.967, 9.396, 21.334], [2.216, 3.032, 21.046], [5.715, 8.283, 21.052], [2.212, 10.807, 20.85], [4.085, 7.039, 16.516], [9.143, 5.42, 18.767], [0.463, 10.766, 22.803], [0.466, 7.958, 22.863], [10.49, 2.163, 15.89], [0.423, 1.52, 18.636], [0.466, 9.395, 21.333], [3.983, 9.842, 19.21], [7.465, 4.152, 21.34], [9.16, 11.044, 18.781], [7.467, 7.96, 22.866], [3.966, 4.147, 21.337], [9.568, 4.41, 17.014], [5.926, 4.598, 15.224], [0.467, 2.707, 22.862], [9.214, 6.812, 22.44], [5.718, 3.034, 21.051], [7.76, 6.911, 18.692], [7.654, 8.43, 17.33], [5.716, 6.811, 22.441], [9.215, 3.035, 21.049], [0.464, 5.516, 22.808], [0.618, 9.536, 19.229], [0.242, 6.315, 16.076], [3.653, 6.137, 14.831], [2.215, 8.281, 21.048], [7.307, 9.591, 19.093], [7.465, 9.401, 21.337], [3.992, 4.179, 19.218], [0.458, 8.834, 17.377], [7.329, 10.068, 10.042], [5.259, 5.243, 16.991], [8.792, 1.478, 14.514], [6.269, 6.618, 14.9], [7.814, 10.334, 13.946], [0.267, 10.65, 14.56], [10.075, 1.203, 15.0], [7.771, 0.114, 11.208], [0.238, 4.75, 14.763], [0.555, 3.069, 17.54], [7.457, 1.437, 11.518], [3.486, 3.132, 18.435], [9.263, 8.188, 11.919], [8.661, 6.955, 16.06], [0.723, 4.713, 13.491], [4.421, 3.784, 14.231]]}, "run_times": ["melt and quench of 2 cells with the learned potential PET-MAD, 64 runs (162 atoms): 2,674 to 4,575 s each on 4 vCPUs (AMD EPYC, Intel Xeon).", "r²SCAN relaxation, 128 runs (162 atoms): 99 to 1,332 s each on 16 vCPUs (AMD EPYC, Intel Xeon).", "HSE06 single point, 4 runs (162 atoms): 365 to 832 s each on 16 vCPUs (AMD EPYC, Intel Xeon)."]}